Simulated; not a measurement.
{"formula": "BaSi4O9", "space_group": "P-6c2", "property": "surface energy and band edges", "of": {"face": "(1 0 -1 2)", "terminations": ["O, with O at 0.83 Å, half a plane of O at 1.29 Å and Si at 1.48 Å beneath it as cut", "half a plane of O, with Si at 1.55 Å beneath it as cut"]}, "method": {"name": "r²SCAN on a slab", "program": "dft"}, "notes": ["The cut isn't flat, but goes round some atoms.", "The cut breaks 12.6 Ba–O (2.77 to 3.28 Å) and 6.3 Si–O (1.78 Å) bonds per nm², for the two new faces together.", "The slab's two sides differ, so its energy and stress are their means, and any pair of numbers is in the order of the terminations.", "The slab is bare and stoichiometric. A learned potential (PET-OMat) chose its cut.", "The remaining notes are on the crystal's structure and ground state.", "The gap in r²SCAN is typically 20 to 30% too narrow, by our tests."], "caution": "Some of these results are doubtful; see the notes after them.", "values": {"mean_surface_energy_J_per_m2": null, "ionisation_energy_eV": null, "electron_affinity_eV": null}, "structure": {"cell": {"a": 6.511, "c": 9.376}, "sites": [["Ba", "2a", 0, 0, 0], ["Si", "2c", "1/3", "2/3", 0], ["Si", "6k", 0.4544, 0.0328, 0.25], ["O", "6k", 0.4024, 0.2567, 0.25], ["O", "12l", 0.1103, 0.4395, 0.107]], "relaxed_in": "r²SCAN", "starting_structure": "a calculated one from the Materials Project", "slab": {"atoms": 140, "thickness_A": 18.0, "surface_cell": {"a": 6.51, "b": 14.67, "gamma": 90.0}}}, "ground_state": {"method": "r²SCAN", "program": "dft", "energy_above_hull_meV_per_atom": 9, "magnetic_order": "none"}, "notes_on_the_results": {"notes": ["As cut, the slab has an electric field inside, from a polar cut or from charge that passes between its sides, and it wasn't relaxed. Another termination of this face needn't have one. Such a field tilts a slab's levels, and makes its energy depend on its thickness. So its figures are unreliable, and none is given as a value."], "on_the_method": {"known_error": "None applies, since it gives no value."}}, "run_times": {"this_property": ["The learned potential PET-OMat, first guess at the structure, which DFT may not use (28 atoms): 9 s on 4 vCPUs (Intel Xeon).", "The learned potential PET-OMat, screening and relaxations of candidate slabs, 6 runs: from 2.4 min (at most 128 atoms, 1 face) to 15 min (at most 128 atoms, 9 faces) on 16 vCPUs, summing to 36 min.", "r²SCAN relaxation in a fixed cell, 2 runs (4 k-points, cell with vacuum): 13 min (112 atoms, 7 steps) and 83 min (168 atoms, 13 steps) on 16 vCPUs.", "r²SCAN single point, 14 runs: from 14 s (56 atoms, 24 k-points) to 16 min (140 atoms, 36 k-points, cell with vacuum) on 16 vCPUs, summing to 51 min.", "r²SCAN single point, 4 runs (28 atoms): from 18 s (36 k-points) to 41 s (56 k-points) on 4 vCPUs, summing to 2.0 min.", "r²SCAN single point, 4 runs (cell with vacuum): from 5.7 min (140 atoms, 8 k-points) to 16 min (168 atoms, 45 k-points) on 32 vCPUs, summing to 49 min.", "r²SCAN single point with band energies (168 atoms, 4 k-points, bands at 12 k-points, cell with vacuum): 20 min on 16 vCPUs (AMD EPYC).", "r²SCAN single point with band energies, 2 runs (28 atoms, bands at 1 k-point): 15 s (18 k-points) and 20 s (48 k-points) on 4 vCPUs (Intel Xeon).", "HSE06 single point with band energies (28 atoms, 18 k-points, bands at 1 k-point): 50 s on 16 vCPUs (AMD EPYC).", "HSE06 single point (112 atoms, 4 k-points, cell with vacuum): 44 min on 32 vCPUs (AMD EPYC).", "Together these used 104 vCPU-hours.", "These runs were for 6 cuts of its faces together."]}}